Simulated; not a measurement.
{"formula": "NbC", "space_group": "Fm-3m", "property": "the elastic constants, and the bulk, shear and Young's moduli", "method": {"name": "small strains, starting from the crystal as relaxed in BLYP", "program": "our DFT code", "run_in": "BLYP", "as_run": ["Our DFT code strained the relaxed crystal, in BLYP."], "in_general": "The cell is strained slightly along each independent direction, its atoms are relaxed, and the elastic constants are read from the stresses, in the ground state's own method and magnetic order. The moduli are Hill's means for a dense polycrystal at 0 K. They say how a perfect crystal gives at first, and nothing of when it yields or breaks. Our DFT code, VASP or ABINIT gives the forces and stresses, and our own scripts fit the constants to them. Outside our DFT code they also relax the atoms, and they correct VASP's stress for its cutoff."}, "notes": ["Our DFT code strained the relaxed crystal, in BLYP."], "values": {"bulk_modulus_in_GPa": 274, "shear_modulus_in_GPa": 186, "Young's_modulus_in_GPa": 455}, "structure": {"cell": {"a": 4.539}, "sites": [["Nb", "4a", 0, 0, 0], ["C", "4b", 0.5, 0.5, 0.5]], "relaxed_in": "BLYP", "starting_structure": "a measured one from the Crystallography Open Database"}, "notes_on_the_results": {"notes": ["Elastic constants in GPa (atoms relaxed under strains of about 2%): C₁₁ = 578, C₁₂ = 122, C₄₄ = 162.", "A polycrystal, by Hill's mean: bulk modulus 274 GPa, shear modulus 186 GPa, Young's modulus 455 GPa, Poisson's ratio 0.22."]}, "run_times": {"this_calculation": ["Our DFT code, BLYP relaxation in a fixed cell for the elastic constants, 2 runs (2 atoms, 25×25×25 k-mesh, 1 step): 7 to 9 s each on 16 vCPUs (Intel Xeon)."]}}